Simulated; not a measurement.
{"formula": "Nd10S19", "space_group": "P4_2/n", "property": "point defect", "of": {"defect": "F on S's site", "site": ["S", "8g", 0.0532, 0.1482, 0.5619]}, "method": {"name": "DD-RSH-CAM supercell at one k-point, with the atoms held where r²SCAN left them after a search in PBEsol, and corrected for its size", "program": "VASP 6.6.1, with our DFT code for the band gap and the permittivities, and pydefect 0.10.1 for the correction", "known_error": "Seventeen donors' levels were 0.19 eV from measured ones on average, but the six deeper than 0.1 eV were 0.4 off and the worst 1.7."}, "notes": ["VASP then ran DD-RSH-CAM on two of the defect's structures and on the perfect cell, with the atoms held. Those are the states that were stable in r²SCAN or might become so, and the hybrid hasn't tested any other charge. The valence-band top is the perfect cell's highest level, moved by r²SCAN's step from its k-point to the true top, and the gap of 1.3 eV is DD-RSH-CAM's by our DFT code. The 4f electrons of Nd are held in the core, so any band edge, level or trapping that they would bring is left out. DD-RSH-CAM's share of exact exchange falls from 100% at short range to 13% at long range, which is the inverse of the crystal's electronic permittivity, and is half way between at 0.4 Å.", "Only the nearest neighbours are listed, so longer bonds may be left out.", "A shallow level's depth isn't the hybrid's own, since the model takes its mass and permittivity from the study in r²SCAN.", "The remaining notes are on the crystal's structure and ground state.", "Nd is calculated as trivalent, with its 4f electrons held in the core, so their moment and levels are left out. Its PAW file is pslibrary's, regenerated with an added f projector that was set by agreement with VASP."], "caution": "Some of these results are doubtful; see the notes after them.", "structure": {"origin_choice": 2, "cell": {"a": 8.967, "c": 16.221}, "sites": [["Nd", "4e", 0.75, 0.25, 0.1142], ["Nd", "8g", 0.0408, 0.1517, 0.3774], ["Nd", "8g", 0.0557, 0.1455, 0.8973], ["S", "2a", 0.25, 0.25, 0.25], ["S", "4e", 0.75, 0.25, 0.4342], ["S", "8g", 0.0298, 0.6978, 0.2509], ["S", "8g", 0.049, 0.1517, 0.0737], ["S", "8g", 0.0532, 0.1482, 0.5619], ["S", "8g", 0.0779, 0.612, 0.7501]], "relaxed_in": "r²SCAN", "starting_structure": "a calculated one from the Materials Project"}, "values": {"host_band_gap_eV": 1.32, "stable_charges": [1, 0], "transition_levels": [{"charges": "+1/0", "above_valence_band_eV": 1.3, "below_conduction_band_eV": 0.02, "kind": "shallow donor"}]}, "ground_state": {"method": "r²SCAN", "program": "our DFT code", "energy_above_hull_meV_per_atom": 0, "magnetic_order_without_4f_moments": "none"}, "notes_on_the_results": {"notes": ["Charges from +1 to −1 were calculated, in a supercell of 116 atoms whose images lie 12.7 Å apart. There, at one mean-value k-point, away from Γ, VASP relaxed twelve defect structures with PBEsol, and then, with r²SCAN, the best at each charge that the defect held. A relaxation stops, often at its first step in the second functional, once it is predicted to gain under 4 meV more in the first or 8 meV in the second, and that gain is counted. One that runs out of steps may have up to 50 meV left. The size correction (after Kumagai and Oba) uses a static permittivity of 15.8 to 18.9 by axis. Of three sites it is on the one that is lowest at a charge of +1, by 0.02 and 0.15 eV in PBEsol. Its other charges were started only there, and on another site its levels may differ. Of the six sites that S has, only three were calculated.", "As the Fermi level rises through the gap, the defect's charge goes from +1 to 0. (+1/0) is shallow: no deeper state of its electron was found, and a hydrogen-like model with a calculated band mass of 0.39 free-electron masses binds it by roughly 0.017 eV. No negative state was found to be stable in the gap.", "Counting from the valence-band top, the study from r²SCAN's energies, in HSE06's gap of 1.2 eV, has (+1/0) shallow, about 0.017 eV from the conduction-band bottom by a hydrogen-like model.", "At a charge of +1, it has 2 Nd at 2.35 to 2.37 Å and 2 S at 3.18 to 3.51 Å, where S had 5 Nd at 2.86 to 2.99 Å and 3 S at 3.42 to 3.46 Å (of which 3 Nd are now 3.56 Å away and 1 S is now 3.92 Å away), and lies 0.8 Å off the site.", "In DD-RSH-CAM some of the charge is in a band at a charge of 0, so that state is left out.", "At a charge of −1 the extra electrons spread widely from each of the search's usual starting structures that settled in PBEsol, whose conduction band lies too low. So four distorted starting structures were relaxed again at a k-point where that band lies 0.86 eV higher. The lowest structure that kept those electrons localised gave no such state back at the usual k-point, with its atoms held. A DX centre isn't ruled out.", "These further numbers aren't settled. A state at a charge of 0 isn't counted, since some of the charge is in a band. If it is counted, then by DD-RSH-CAM's own states, at +1 and 0, (+1/0) lies 0.03 eV inside the conduction band. The energy of so spread an electron depends on the cell. At its one k-point, the perfect crystal's lowest empty level lies 0.27 eV above the conduction-band bottom, and the electron gains up to 0.17 eV by exchange with itself.", "The remaining notes are on the crystal's structure and ground state.", "At its size, the gap in r²SCAN is typically 20 to 40% too narrow, by our tests, and can be under half the real one."]}, "run_times": {"this_property": ["Our DFT code, r²SCAN DFPT permittivity and Born charges with their ground state (58 atoms, 36 k-points, 144-point k-mesh for the field's response in a reduced basis): 14 min on 32 vCPUs (AMD EPYC).", "Our DFT code, RPA@r²SCAN dielectric matrix at one q-point with its ground state (58 atoms, 1 k-point, 5,441 empty bands, 100 eV screening cutoff): 8.9 min on 16 vCPUs (AMD EPYC).", "Our DFT code, DD-RSH-CAM single point (58 atoms, 4 k-points): 4.1 min on 32 vCPUs (Intel Xeon).", "Our DFT code, r²SCAN single point (58 atoms, 8 k-points): 35 s on 4 vCPUs (AMD EPYC).", "Our DFT code, HSE06 single point (58 atoms, 4 k-points): 3.5 min on 32 vCPUs (AMD EPYC).", "Our DFT code, r²SCAN single point with band energies (58 atoms, 18 k-points, bands at 4 k-points): 19 s on 16 vCPUs (AMD EPYC).", "Our DFT code, r²SCAN DFPT Γ-point phonons, permittivity and Born charges with their ground state (58 atoms, 36 k-points, 144-point k-mesh for the field's response in a reduced basis): 18 min on one H100 GPU.", "pydefect, finite-size charge corrections, 13 runs: 2 to 3 s each on 4 vCPUs, summing to 34 s.", "Its runs, timed or not, include those on the perfect crystal, and the semilocal search for the defect's structures."]}}